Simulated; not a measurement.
{"formula": "LiTi2O4", "space_group": "Fd-3m", "property": "the optical frequencies, with the atoms that move in each", "method": {"name": "lattice dynamics at Γ, starting from the crystal as relaxed in BEEF-vdW", "program": "VASP 6.6.1", "run_in": "BEEF-vdW", "as_run": ["VASP calculated the vibrations at Γ from displacements in BEEF-vdW, for the relaxed crystal."], "in_general": "The harmonic frequencies at the zone centre of the primitive cell are calculated in the ground state's own method and magnetic order, for a metal or an insulator. They leave out the longitudinal shift, anharmonicity and the rest of the zone, so they can't show that a crystal is stable. Against 15 or more crystals' measurements, r²SCAN's and HSE06's highest frequency was typically 2 or 3% off, more if soft. Our DFT code gives the force constants, or VASP the forces on displaced atoms, from which our own scripts take them. The scripts impose the crystal's symmetry and the acoustic sum rule, and find the modes."}, "notes": ["VASP calculated the vibrations at Γ from displacements in BEEF-vdW, for the relaxed crystal."], "structure": {"origin_choice": 2, "cell": {"a": 8.463}, "sites": [["Li", "8a", 0.125, 0.125, 0.125], ["Ti", "16d", 0.5, 0.5, 0.5], ["O", "32e", 0.2624, 0.2624, 0.2624]], "relaxed_in": "BEEF-vdW", "starting_structure": "a measured one from the Crystallography Open Database"}, "values": {"lowest_optical_vibration_at_Γ_in_cm⁻¹": 113, "highest_vibration_at_Γ_without_the_longitudinal_shift_in_cm⁻¹": 616}, "notes_on_the_results": {"notes": ["Optical vibrations at Γ in cm⁻¹, each with the element that has the largest share of its kinetic energy: 113 (×3, 93% Ti), 184 (×2, 100% Ti), 266 (×3, 69% Ti), 338 (×3, 93% O), 343 (×2, 100% O), 357 (×3, 84% Li), 363 (×3, 51% Li), 380 (×3, 100% O), 404 (×3, 54% O), 452 (×3, 84% O), 460 (×2, 100% O), 491 (84% Ti), 522 (×3, 100% O), 546 (×3, 59% O), 579 (84% O), 616 (100% O).", "Each element's frequency in cm⁻¹, if one of its atoms moved in every primitive cell, all in step, with the other atoms held, as a root mean square over sites and directions: Li 363, Ti 295 and O 431. The root mean square of all the frequencies at Γ, with the three acoustic ones as zero, is 387 cm⁻¹."]}, "run_times": {"this_calculation": ["VASP, BEEF-vdW forces in one displaced cell for Γ phonons, 6 runs (14 atoms, 9×9×9 k-mesh): 7.0 to 12 min each on 16 vCPUs (AMD EPYC), summing to 60 min."]}}